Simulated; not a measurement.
{"material": "amorphous Sc₀.₅Si₀.₅O₁.₅N₀.₁₇ on GaN", "family": "amorphous insulators on GaN and silicon carbide", "design": {"channel": "GaN", "host": "Sc", "guest": "Si", "share": 0.5, "nitrogen": 0.1}, "what": "one cell of amorphous Sc₀.₅Si₀.₅O₁.₅N₀.₁₇", "formula": "Sc21N7O63Si21", "method": "Quenched from the melt with the learned potential PET-MAD, which also gave the vibrations, and relaxed with its cell in r²SCAN (our DFT code). The gap with vibrations is from one snapshot, so its difference from the gap at rest is noisy. A gap is at Γ. It passes over one filled level for every 20 anions, and up to as many empty ones that are spread over fewer than ten atoms. The optical permittivity is from r²SCAN in VASP.", "check_against_measurements": {"summary": "Barriers for holes were compared with 18 photoemission values from three groups, mostly of simple oxides on GaN. A change of insulator within one group's values was 0.63 eV off, against 1.03 eV for predicting no change, but among the metal oxides alone it was hardly better than predicting no change. Barriers for electrons failed the same check (1.6 eV off, no better than no change), and oxynitrides, the interface's own dipole and the other properties are unchecked.", "properties": {"barrier for holes": {"bar": "missed, with an error in a change of 0.63 eV, where 0.5 was allowed and predicting no change gives 1.03", "least_change_taken_as_resolved": "0.65 eV"}}, "failed": {"barrier for electrons": "an error in a change of 1.63 eV, against a bar of 0.50 and 1.60 for predicting no change"}}, "known_limit": "Against 12 measured cases on GaN and SiC, ten of this method's conduction edges were within about 0.8 eV, as often high as low. MgO's was about 3 eV too low, and that of an oxide of Al and Ti 1.5 eV too high. So a change in the barrier for electrons between insulators was no better than predicting none.", "caveats": ["By our own rule, a cell is partly crystallised if its cations' strongest Bragg peak is over half a perfect crystal's. Glassy ones have 0.15 to 0.4 of it, and some lie between.", "The hybrid's gaps of these glasses can miss those of real films by about 2 eV either way. Silica's is 9.9 eV against a measured 8.9 (Afanas'ev and Stesmans, 2000), and MgO's barriers on GaN are 2.3 eV for holes and 0.1 for electrons, against a measured 1.2 and 2.8 (Supardan and colleagues, 2019)."], "quench_ps": 14.1, "partly_crystallised": false, "density_g_cm3": 2.929, "optical_permittivity_zz": 3.232, "gap_ev": {"r2scan": 4.191, "hse06": 5.37, "dielectric_dependent_pbe0": 6.728, "dielectric_dependent_pbe0_with_vibrations": 6.389}, "cations": {"Sc": {"anions_around": 5.381, "median_bond_angstrom": 2.112}, "Si": {"anions_around": 4.0, "median_bond_angstrom": 1.633}}, "largest_force_left_ev_angstrom": 0.054, "structure_from_learned_potential": {"lattice_angstrom": [[11.446, 0.0, 0.0], [0.0, 11.446, 0.0], [0.0, 0.0, 11.446]], "sites_fractional": [["O", 0.028, 0.0162, 0.0372], ["O", 0.0766, 0.402, 0.6047], ["O", 0.3184, 0.0569, 0.3408], ["Sc", 0.9464, 0.1527, 0.5898], ["O", 0.466, 0.3944, 0.3889], ["Si", 0.0001, 0.4596, 0.983], ["Si", 0.4485, 0.4187, 0.0447], ["O", 0.6721, 0.6485, 0.5315], ["Si", 0.4065, 0.9771, 0.4201], ["O", 0.0219, 0.5541, 0.8702], ["O", 0.1759, 0.1857, 0.9593], ["O", 0.054, 0.7553, 0.7689], ["N", 0.6974, 0.9094, 0.0883], ["O", 0.5304, 0.7589, 0.6533], ["O", 0.6807, 0.6059, 0.8246], ["Si", 0.4786, 0.5023, 0.2896], ["Sc", 0.2406, 0.238, 0.6755], ["Si", 0.2196, 0.3222, 0.9441], ["O", 0.692, 0.1495, 0.7847], ["Si", 0.3798, 0.3893, 0.5084], ["O", 0.7211, 0.4251, 0.524], ["Sc", 0.9541, 0.4337, 0.7221], ["Sc", 0.2106, 0.7691, 0.4454], ["Sc", 0.7085, 0.7921, 0.2192], ["O", 0.4146, 0.6114, 0.3507], ["O", 0.3424, 0.7103, 0.5557], ["O", 0.818, 0.36, 0.2855], ["O", 0.3497, 0.9943, 0.5473], ["Sc", 0.0993, 0.854, 0.1357], ["O", 0.6753, 0.2054, 0.4937], ["N", 0.1076, 0.6136, 0.4798], ["O", 0.1358, 0.8525, 0.5808], ["Sc", 0.5283, 0.9192, 0.0358], ["O", 0.9102, 0.7304, 0.9606], ["N", 0.2481, 0.3636, 0.8061], ["O", 0.3702, 0.2612, 0.5624], ["Si", 0.8339, 0.9378, 0.6551], ["O", 0.8084, 0.1375, 0.0208], ["Sc", 0.2843, 0.7962, 0.909], ["N", 0.4959, 0.4796, 0.92], ["O", 0.5441, 0.9801, 0.8802], ["Sc", 0.0085, 0.7288, 0.5952], ["O", 0.4272, 0.475, 0.6111], ["O", 0.8122, 0.026, 0.5463], ["O", 0.6199, 0.4909, 0.2751], ["Si", 0.7234, 0.0528, 0.1023], ["Sc", 0.6599, 0.3361, 0.3779], ["Sc", 0.5081, 0.719, 0.456], ["Sc", 0.758, 0.474, 0.1548], ["N", 0.1945, 0.9474, 0.8931], ["O", 0.7822, 0.084, 0.2303], ["O", 0.3908, 0.1721, 0.1612], ["Si", 0.1585, 0.0488, 0.9892], ["O", 0.1343, 0.7274, 0.9902], ["Sc", 0.3753, 0.4854, 0.7777], ["Si", 0.6221, 0.027, 0.7764], ["O", 0.4279, 0.9453, 0.1819], ["O", 0.0087, 0.2547, 0.2148], ["O", 0.5297, 0.0395, 0.6694], ["O", 0.846, 0.8004, 0.625], ["O", 0.1232, 0.4021, 0.0138], ["O", 0.0333, 0.4292, 0.3705], ["O", 0.938, 0.2262, 0.435], ["O", 0.7476, 0.6493, 0.1182], ["Si", 0.392, 0.7464, 0.6806], ["Sc", 0.6998, 0.0586, 0.3979], ["O", 0.2515, 0.4233, 0.4564], ["O", 0.5455, 0.3296, 0.1035], ["O", 0.8724, 0.566, 0.6259], ["O", 0.7936, 0.885, 0.3461], ["O", 0.842, 0.5848, 0.3914], ["Si", 0.0324, 0.6983, 0.8936], ["O", 0.0069, 0.9643, 0.2633], ["Sc", 0.782, 0.2668, 0.8972], ["O", 0.9469, 0.9954, 0.7156], ["Si", 0.9281, 0.8576, 0.3129], ["O", 0.9964, 0.7866, 0.4141], ["O", 0.9301, 0.364, 0.8998], ["Si", 0.3928, 0.0076, 0.68], ["O", 0.6713, 0.3793, 0.7884], ["O", 0.546, 0.9862, 0.4159], ["O", 0.1073, 0.1306, 0.6385], ["Si", 0.8868, 0.6695, 0.088], ["Si", 0.5277, 0.2036, 0.1636], ["O", 0.3761, 0.8406, 0.3888], ["N", 0.9366, 0.5283, 0.0986], ["Sc", 0.6949, 0.7191, 0.6975], ["O", 0.3333, 0.343, 0.0252], ["Si", 0.3358, 0.0496, 0.2014], ["O", 0.5588, 0.758, 0.2855], ["O", 0.7215, 0.4261, 0.9898], ["O", 0.3095, 0.0952, 0.7462], ["O", 0.2208, 0.0207, 0.1236], ["O", 0.7163, 0.9224, 0.7393], ["Sc", 0.1272, 0.9677, 0.7186], ["Sc", 0.9495, 0.1063, 0.1635], ["Si", 0.7788, 0.555, 0.514], ["Sc", 0.6981, 0.2841, 0.6435], ["O", 0.207, 0.775, 0.248], ["Sc", 0.3881, 0.7649, 0.217], ["O", 0.3572, 0.8758, 0.7353], ["Si", 0.9506, 0.315, 0.3273], ["O", 0.59, 0.1066, 0.08], ["O", 0.4218, 0.5049, 0.1586], ["O", 0.5912, 0.2002, 0.2871], ["Si", 0.6395, 0.4833, 0.8828], ["Sc", 0.9972, 0.6166, 0.3304], ["O", 0.8679, 0.2802, 0.6913], ["N", 0.9413, 0.7553, 0.1985], ["Si", 0.1209, 0.4674, 0.4856], ["O", 0.3434, 0.6647, 0.786], ["O", 0.4037, 0.7843, 0.0341]]}, "structure_after_r2scan": {"lattice_angstrom": [[11.608, -0.068, -0.094], [-0.068, 11.49, 0.13], [-0.094, 0.13, 11.226]], "sites_fractional": [["O", 0.0294, 0.0192, 0.0342], ["O", 0.0791, 0.3921, 0.5991], ["O", 0.3239, 0.0593, 0.3406], ["Sc", 0.9527, 0.1504, 0.5957], ["O", 0.4615, 0.3946, 0.3855], ["Si", 0.9998, 0.4628, 0.9874], ["Si", 0.4482, 0.4218, 0.0435], ["O", 0.6746, 0.6477, 0.5341], ["Si", 0.4078, 0.9775, 0.4246], ["O", 0.0246, 0.558, 0.8712], ["O", 0.1755, 0.1903, 0.9582], ["O", 0.0607, 0.7612, 0.7686], ["N", 0.6942, 0.9112, 0.0944], ["O", 0.5307, 0.7563, 0.6583], ["O", 0.6853, 0.5997, 0.8239], ["Si", 0.4791, 0.5067, 0.2887], ["Sc", 0.2435, 0.2315, 0.6836], ["Si", 0.2156, 0.3284, 0.9464], ["O", 0.7008, 0.1455, 0.7827], ["Si", 0.3706, 0.3902, 0.502], ["O", 0.7192, 0.4247, 0.5227], ["Sc", 0.9645, 0.4299, 0.7199], ["Sc", 0.2118, 0.7659, 0.4451], ["Sc", 0.7071, 0.7865, 0.2226], ["O", 0.4156, 0.6128, 0.3517], ["O", 0.3431, 0.7117, 0.5601], ["O", 0.8119, 0.3583, 0.2868], ["O", 0.3506, 0.9966, 0.5523], ["Sc", 0.0973, 0.8588, 0.1364], ["O", 0.677, 0.204, 0.4941], ["N", 0.1049, 0.61, 0.4787], ["O", 0.135, 0.8482, 0.5753], ["Sc", 0.528, 0.9193, 0.0369], ["O", 0.9097, 0.7319, 0.9523], ["N", 0.2399, 0.3696, 0.8044], ["O", 0.3563, 0.262, 0.5564], ["Si", 0.8358, 0.934, 0.6564], ["O", 0.8114, 0.1339, 0.0204], ["Sc", 0.2824, 0.798, 0.9109], ["N", 0.4983, 0.476, 0.9141], ["O", 0.5512, 0.9782, 0.879], ["Sc", 0.0068, 0.7239, 0.5914], ["O", 0.4175, 0.4747, 0.6067], ["O", 0.8151, 0.0254, 0.5463], ["O", 0.6185, 0.4954, 0.2768], ["Si", 0.7227, 0.0537, 0.1041], ["Sc", 0.6532, 0.3347, 0.3768], ["Sc", 0.5072, 0.7213, 0.4603], ["Sc", 0.7559, 0.4777, 0.1574], ["N", 0.1966, 0.9512, 0.8937], ["O", 0.7821, 0.0868, 0.2333], ["O", 0.3933, 0.1695, 0.1497], ["Si", 0.1588, 0.0526, 0.9876], ["O", 0.1321, 0.7306, 0.9951], ["Sc", 0.37, 0.4874, 0.7751], ["Si", 0.6294, 0.0244, 0.7737], ["O", 0.426, 0.9466, 0.1803], ["O", 0.9977, 0.2576, 0.2099], ["O", 0.5373, 0.0355, 0.6643], ["O", 0.8485, 0.7973, 0.6283], ["O", 0.1211, 0.4041, 0.0191], ["O", 0.0262, 0.4293, 0.3659], ["O", 0.938, 0.224, 0.4366], ["O", 0.747, 0.6514, 0.1122], ["Si", 0.3941, 0.749, 0.6865], ["Sc", 0.6978, 0.058, 0.3991], ["O", 0.2472, 0.4279, 0.4417], ["O", 0.542, 0.333, 0.1073], ["O", 0.8788, 0.5597, 0.6207], ["O", 0.793, 0.8814, 0.3461], ["O", 0.8351, 0.5854, 0.3839], ["Si", 0.0337, 0.7006, 0.8942], ["O", 0.0042, 0.964, 0.2641], ["Sc", 0.7855, 0.2668, 0.8981], ["O", 0.9473, 0.9907, 0.7199], ["Si", 0.9246, 0.8566, 0.3118], ["O", 0.9903, 0.7809, 0.4137], ["O", 0.9296, 0.3684, 0.9035], ["Si", 0.4012, 0.011, 0.6857], ["O", 0.6719, 0.3731, 0.7882], ["O", 0.546, 0.9824, 0.4214], ["O", 0.1123, 0.1217, 0.6476], ["Si", 0.8839, 0.6729, 0.0835], ["Si", 0.5281, 0.2025, 0.1601], ["O", 0.3759, 0.8423, 0.3909], ["N", 0.9355, 0.5334, 0.1005], ["Sc", 0.6953, 0.7194, 0.6999], ["O", 0.3297, 0.352, 0.0272], ["Si", 0.3373, 0.0504, 0.1991], ["O", 0.5567, 0.7611, 0.2869], ["O", 0.7212, 0.4213, 0.9929], ["O", 0.3364, 0.1058, 0.7573], ["O", 0.2194, 0.0224, 0.1254], ["O", 0.7198, 0.9189, 0.7402], ["Sc", 0.1202, 0.9539, 0.7191], ["Sc", 0.9474, 0.1059, 0.1611], ["Si", 0.778, 0.5542, 0.512], ["Sc", 0.7066, 0.2815, 0.6432], ["O", 0.206, 0.7783, 0.2492], ["Sc", 0.3861, 0.767, 0.2187], ["O", 0.3635, 0.8775, 0.7418], ["Si", 0.944, 0.3141, 0.3259], ["O", 0.5941, 0.1119, 0.0756], ["O", 0.4253, 0.5121, 0.1537], ["O", 0.5879, 0.195, 0.2886], ["Si", 0.6404, 0.4767, 0.8806], ["Sc", 0.9916, 0.6156, 0.3256], ["O", 0.8749, 0.279, 0.6948], ["N", 0.9378, 0.759, 0.1942], ["Si", 0.119, 0.464, 0.4796], ["O", 0.3427, 0.6661, 0.7927], ["O", 0.4032, 0.7846, 0.0355]]}, "run_times": ["r²SCAN and HSE06 on the channel's crystal in our DFT code (4 atoms): 11 s on 16 vCPUs (Intel Xeon).", "melt, quench and vibrations of the glass with PET-MAD, 6 runs (112 atoms): 2,454 to 2,756 s each on 4 vCPUs (AMD EPYC).", "r²SCAN relaxation of the glass in our DFT code, 6 runs (112 atoms): 258 to 457 s each on 16 vCPUs (Intel Xeon).", "levels of the glass in our DFT code, once with HSE06 and twice with dielectric-dependent PBE0, 6 runs (112 atoms): 338 to 766 s each on 16 vCPUs (Intel Xeon).", "melt and quench of the insulator on the channel with PET-MAD, 10 runs (294 atoms): 1,019 to 3,264 s each on 16 vCPUs (AMD EPYC, Intel Xeon).", "r²SCAN relaxation of the stack in our DFT code, 10 runs (384 atoms): 346 to 936 s each on 16 vCPUs (Intel Xeon)."]}